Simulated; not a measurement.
{"formula": "C8H11NO3S2", "space_group": "P-1", "property": "Bader charges", "method": {"name": "r²SCAN+rVV10, with Bader's analysis of the density", "program": "our DFT code", "known_error": "In our tests on over 100 crystals, our DFT code's and VASP's mean charges of an element differed by 0.01 e in the median, and by about 0.3 e at most, in perchlorates, where our DFT code's match a calculation with all the electrons."}, "notes": ["Sites are numbered by element in the order of the structure's list, and are given only where an element's atoms differ by 0.05 e or more.", "A Bader charge is not an oxidation state: in a salt it's usually smaller, and in an alloy it also counts how the atoms share the space.", "Our own script averages the atoms' charges, and gives any maximum of the density on a bond between two like atoms of a non-metal or metalloid to those atoms.", "The remaining notes are on the crystal's structure and ground state.", "In a crystal of molecules, the gap in r²SCAN+rVV10 was typically 35 to 45% narrower than by G₀W₀ in our tests."], "values": {"mean_charges_e": {"C": 0.33, "H": 0.07, "O": -1.03, "N": -0.75, "S": 0.18}, "charges_of_unlike_sites_e": {"C1": -0.2, "C2": 0.4, "C3": 0.0, "C4": 1.67, "C5": 0.4, "C6": 0.43, "C7": -0.01, "C8": -0.01, "H1": 0.15, "H2": 0.06, "H3": 0.08, "H4": 0.04, "H5": 0.06, "H6": 0.06, "H7": 0.06, "H8": 0.05, "H9": 0.07, "H10": 0.05, "H11": 0.11, "O1": -1.24, "O2": -0.69, "O3": -1.16, "S1": 0.32, "S2": 0.03}, "mean_basin_volumes_Å3": {"C": 8.8, "H": 6.2, "O": 14.2, "N": 9.7, "S": 27.1}}, "structure": {"cell": {"a": 7.669, "b": 8.341, "c": 9.273, "alpha": 113.59, "beta": 92.4, "gamma": 110.22}, "sites": [["C", "2i", 0.0034, 0.4153, 0.1364], ["C", "2i", 0.0215, 0.7426, 0.9985], ["C", "2i", 0.1997, 0.8859, 0.1155], ["C", "2i", 0.1987, 0.1729, 0.6467], ["C", "2i", 0.2737, 0.2879, 0.455], ["C", "2i", 0.2759, 0.1071, 0.756], ["C", "2i", 0.3062, 0.3659, 0.1043], ["C", "2i", 0.3002, 0.9217, 0.6677], ["H", "2i", 0.1015, 0.5283, 0.8213], ["H", "2i", 0.1378, 0.1949, 0.3706], ["H", "2i", 0.1884, 0.8998, 0.2363], ["H", "2i", 0.1649, 0.8062, 0.5946], ["H", "2i", 0.2326, 0.0248, 0.117], ["H", "2i", 0.2699, 0.4235, 0.5355], ["H", "2i", 0.3156, 0.8423, 0.0792], ["H", "2i", 0.3577, 0.886, 0.755], ["H", "2i", 0.3882, 0.309, 0.3904], ["H", "2i", 0.3992, 0.938, 0.5886], ["H", "2i", 0.4126, 0.2211, 0.8292], ["O", "2i", 0.0554, 0.2035, 0.6494], ["O", "2i", 0.1507, 0.0739, 0.8631], ["O", "2i", 0.3166, 0.199, 0.549], ["N", "2i", 0.1507, 0.2382, 0.984], ["S", "2i", 0.2368, 0.5348, 0.2397], ["S", "2i", 0.4793, 0.6397, 0.8757]], "relaxed_in": "r²SCAN+rVV10", "starting_structure": "a measured one from the Crystallography Open Database"}, "ground_state": {"method": "r²SCAN+rVV10", "program": "our DFT code", "energy_above_hull_meV_per_atom": 277, "magnetic_order": "none"}, "notes_on_the_results": {"notes": ["The remaining notes are on the crystal's structure and ground state.", "Its volume ends 8% smaller than in the measured structure from which it began. The calculation leaves out thermal and zero-point expansion."]}, "run_times": {"this_property": ["Our DFT code, r²SCAN+rVV10 single point with Bader charges (50 atoms, 80 k-points): 30 s on 16 vCPUs (AMD EPYC)."]}}